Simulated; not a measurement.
{"title": "A matched pair for the selective deposition of HfO₂: Hf(NMe₂)₄, with BuSH as the inhibitor, on W(110) and on fluorinated HfO₂", "precursor": "Hf(NMe₂)₄ [tetrakis(dimethylamido)hafnium]", "inhibitor": "BuSH [butanethiol]", "co-reactant": "H₂O [water]", "series": ["Selective deposition: Hf(NMe₂)₄ [tetrakis(dimethylamido)hafnium], after BuSH [butanethiol], on two surfaces. The first is bare W(110), and the second is each member in turn"], "method": "Plane-wave PAW DFT, on periodic slabs. Learned potentials quenched any glass and proposed the poses and paths, and r²SCAN+rVV10 refined the lowest, so it gives the structures, bond lengths and charges. The other functionals' energies are single points on those structures, with hybrids only where the slab has a gap. A lower pose or path may exist, and only a few sorts of first reaction were searched. On a layer those were up to three sorts at what is left of the surface, and one attack on the inhibitor.", "known_errors": "Such calculations failed our test of whether they predict a measured selectivity. A kinetic rule, which we fixed beforehand, turned their energies into a call of growth on one surface, on the other, or with no selectivity. It was right for 22 of 50 published cases (44%), where always saying “no selectivity” is right for 25. Of the 25 selective cases it got 6 and had 3 backwards, and it called 9 of the other 25 selective. Where all the functionals agreed it was right for 19 of 38. On 24 further cases it got 11, as does that same guess. This tests the slabs, the energies and that rule together, and says nothing of any one energy's accuracy. The simpler comparisons of rates that are given here weren't tested themselves, and neither they nor the methods' agreement should be read as a forecast of whether or where a film grows. Each surface is one small, ideal patch, which is taken to stay as it is. A rate is that of the most reactive site that was found, however scarce, so a face with few such sites can seem as reactive as one with many. Steps, grain boundaries, dirt, later reactions, the precursor's decomposition in the gas and the growth of nuclei are left out, so a ratio of first steps' rates isn't a film's selectivity. This method's transition states missed our check against measurements: r²SCAN+rVV10 put 18 of 19, mostly of small molecules on silicon and metals, lower against the gas than experiments do, and was off by 0.38 eV on average (76% of their mean size, or 3.7 decades in a rate at 250 °C), and rev-vdW-DF2 by 0.30 eV (59%). A second check judged r²SCAN+rVV10's mean errors by pass marks that we fixed beforehand. Its measurements are mostly of small molecules, and its desorptions mostly of weakly bound ones, near 200 K. The 55 free-energy barriers to desorption from metals were 22% off, mostly too high, which passes, but is no better than guessing one value for all (rev-vdW-DF2 was 30% off, mostly too low, and misses). Without Au and Ag r²SCAN+rVV10's error is 32%, which would miss. The 31 on bare oxides and graphite were 18% off, which passes (rev-vdW-DF2 was 29% off, and misses). The 20 prefactors of desorption were 1.5 decades off, mostly too high, which only just passes, but is no better than guessing one value for all. The 16 free-energy barriers to a first reaction on metals were 26% off, mostly too low, which misses (rev-vdW-DF2 was 26% off, mostly too low, and misses). The 14 free-energy barriers to a layer's decomposition on metals were 51% off, mostly too high, which misses, and is no better than guessing one value for all (rev-vdW-DF2 was 50% off, and misses). The worst was four times too high, in a perfect layer that left its fragments no free site, and 3 more layers gave no value. The 10 chances that a precursor reacts at a collision were 4.2 decades off, too high in 8, which misses, and is no better than guessing one value for all (rev-vdW-DF2 was 4.0 decades off, too high in 8, and misses). About half of those references are our estimates from the dose that saturates a face, whereas the calculation is for its best site. The 12 chances that H₂ or CH₄ reacts at a collision with a metal were 1.6 decades off, too high in 12, which passes (rev-vdW-DF2 was 1.0 decades off, too high in 10, and passes). The 43 full layers' densities were 27% off, which misses. On metals the outcome was right for 42 of 43 molecules that react on heating, and 18 of 27 that leave whole, which misses. Another 5 of its slowest cases hadn't ended. No rate was checked for a precursor of Mo, Ru or Hf, on a native oxide, or for any precursor on a layer. The fluorinated HfO₂ slab isn't in its lowest form. The values here count from the slab as it was prepared, unless they say otherwise.", "definitions": "Energies are electronic ones, in eV, with no zero-point term. A binding energy, a top and a reaction energy count from the surface and the molecule apart, and are negative where they lie lower. A reaction's top is its highest saddle, or what stands in for one, and its products may lie higher still. Its barrier is that top above the whole molecule's bound state, as it's given. No barrier was searched between that state and the gas or a path's start, so the desorption barrier is taken as the binding's size. A reaction's values are those of the site where its path was followed, and its product may lie lower at another. A table of the fastest reaction's rates takes each method's own fastest at each temperature. But on a layer each reaction's way in from the gas was followed too, and gives the top where it's the harder step. A layer's loss counts from the intact layer, with any co-reactant apart. It's that of one of the better-held molecules, so a weaker one may go sooner, and the last ones later. A method that has no value for it is given r²SCAN+rVV10's in the fates. Those and the uptakes are a freshly dosed layer's, before any co-reactant. A star marks what is bound to the surface, and ·H a molecule or ligand that has taken up a hydrogen.", "rates": {"about": "Rates are by transition-state theory, from each named method's energies on r²SCAN+rVV10's structures, with a value for each temperature. The spread is the range of the methods' logarithms. rev-vdW-DF2 and optB88-vdW are close kin, so their agreement shows little. Gases are ideal, with their translation, rigid rotation, symmetry number and spin. Calculated vibrations are r²SCAN+rVV10's harmonic ones, of the whole molecule and of the surface's light atoms that it engages. A small imaginary one counts as real, and any under 50 cm⁻¹ is raised to that. Vibrations from the clean face are r²SCAN+rVV10's harmonic ones for the same sort of state without the inhibitor, so they leave out any entropy that crowding takes. Estimated vibrations come from a rule of ours, which turns a gas's rigid motions into soft vibrations and is fitted to calculated ones, so their prefactors are only typical ones. On 919 calculated states, most of them outside that fit, it misses the free energy's thermal part by 12% on average (about 13-fold in a rate at 280 °C), and by far more with bulky ligands, so it's shifted to match a like calculated state where there is one. For a bulky precursor that is bonded or reacting on an insulator's layer, that shift instead comes from fits of ours to how tightly its structure is held, made on about 4,000 calculated states. With each face left out in turn, they miss those states' thermal part by 5% on average (about threefold in a rate at 250 °C). They're less sure in the most crowded states, and at a top that is no saddle. On a conductor's layer the same fits are used, and are less sure, since they were made on insulators. They're corrected there by half of their mean miss on the clean face, for that precursor or else for others. Every site is taken to cover 0.2 nm², to match the calculated one, to ignore its neighbours and to trap each molecule that strikes it while it's empty. Desorption follows from that by detailed balance. “At once” marks a constant over kT/h, about 10¹³ s⁻¹, where this theory fails and no spread is given. A reaction's rate is how fast an unreacted site is converted for good, if that were its only reaction. A product can fall back until its by-product leaves, or until a further step uses it up, which is assumed to take a second. Only the time that a site spends unreacted is counted, so a rate can exceed that step's. A reaction with no barrier, whose product lies below the bound molecule, is taken straight from the gas, with no wait as that molecule, so its rate is an upper limit. A layer's group that leaves as a molecule counts as lost only once it's in the gas. An H atom that splits off an arriving molecule on a metal is assumed not to return. The rate includes the wait for a molecule, so it can't exceed the collisions, and methods that all reach that limit may still differ on the barrier. Tunnelling, other conformers and a weakly bound molecule's free gliding are left out, so the spread isn't the whole error. These are single steps on an ideal face, and not rates of growth.", "celsius": [150, 250, 350], "pressures_Pa": {"precursor": 10, "inhibitor": 100, "co-reactant": 100}}, "surfaces": {"W(110)": {"is": "bare W(110)", "work_function_eV": {"r²SCAN+rVV10": 4.99}}, "fluorinated HfO₂": {"is": "amorphous HfO₂ with 6.7 F per nm²", "note": "This is one patch of 1.2 nm² of one glass, whose sites differ from each other and from other patches'.", "slab's_band_edges_from_the_vacuum_eV": {"r²SCAN+rVV10": {"highest_filled": -7.09, "lowest_empty": -2.74}, "HSE06-D3(BJ)": {"highest_filled": -7.78, "lowest_empty": -2.34}}}}, "precursor_on_the_clean_surfaces": {"W(110)": {"whole_molecule": {"held_by": "3 bonds between its Hf and the face's W and 3 bonds between its N and the face's W", "shortest_distances_Å": {"its Hf to the face's W": 2.97, "its N to the face's W": 2.3}, "its_most_stretched_bond": "Hf–N, by 7%", "bader_charge_of_the_bound_molecule_e": -0.37, "binding_energy_eV": {"r²SCAN+rVV10": -4.02, "rev-vdW-DF2": -3.41, "optB88-vdW": -3.36, "spread": "0.66 eV (16%)"}, "vibrations": "calculated", "desorption": {"log10_prefactor_per_second_at_250_C": 23.8, "log10_rate_constant_per_second": {"r²SCAN+rVV10": [-23.7, -14.6, -8.5], "rev-vdW-DF2": [-16.6, -8.8, -3.6], "optB88-vdW": [-15.9, -8.3, -3.2], "spread": [7.8, 6.3, 5.3]}}}, "fastest_reaction_by_r²SCAN+rVV10_at_250_C": {"equation": "Hf(NMe₂)₄ → C₈H₂₃HfN₄* + H*, by C–H scission", "sort": "scission of one of its C–H bonds", "lengths_at_its_top_Å": {"C–H, parting": 1.48}, "bader_charge_of_the_gas's_atoms_at_its_end_e": -1.24, "reaction_energy_eV": {"r²SCAN+rVV10": -4.89, "rev-vdW-DF2": -4.13, "optB88-vdW": -3.96, "spread": "0.93 eV (19%)"}, "vibrations": "calculated", "log10_prefactor_per_second_at_250_C": 13.2}, "other_reactions": [{"equation": "Hf(NMe₂)₄ → Hf(NMe₂)₃* + NMe₂*", "doubts": ["Some of these results are doubtful; see the notes after them."], "r²SCAN+rVV10": {"reaction_energy_eV": -4.24}, "notes_on_the_results": {"doubts": ["At 250 °C its product mostly falls back.", "One of its bonds parts where no saddle was located, so its saddle is that of another stage."]}}]}, "fluorinated HfO₂": {"cell": "1.19 nm², 97 atoms before the gas, 1×1 k-points and 570 eV", "whole_molecule": {"held_by": "1 bond between its Hf and the face's F and 2 bonds between its N and the face's Hf", "shortest_distances_Å": {"its Hf to the face's F": 2.25, "its N to the face's Hf": 2.38}, "its_most_stretched_bond": "Hf–N, by 8%", "bader_charge_of_the_bound_molecule_e": 0.2, "binding_energy_eV": {"r²SCAN+rVV10": -2.92, "rev-vdW-DF2": -2.3, "optB88-vdW": -2.75, "HSE06-D3(BJ)": -2.93, "ωB97M-V": -3.04, "spread": "0.74 eV (25%)"}, "vibrations": "calculated", "desorption": {"log10_prefactor_per_second_at_250_C": 23.2, "log10_rate_constant_per_second": {"r²SCAN+rVV10": [-9.4, -3.2, 1.1], "rev-vdW-DF2": [-2.1, 2.8, 6.0], "optB88-vdW": [-7.4, -1.6, 2.4], "HSE06-D3(BJ)": [-9.6, -3.3, 0.9], "ωB97M-V": [-11.0, -4.4, 0.0], "spread": [8.9, 7.2, 6.0]}}}, "fastest_reaction_by_r²SCAN+rVV10_at_250_C": {"equation": "Hf(NMe₂)₄ → Hf(NMe₂)₃* + NMe₂*", "doubts": ["Some of these results are doubtful; see the notes after them."], "sort": "scission of its Hf–NMe₂ bond", "lengths_at_its_top_Å": {"Hf–N, parting": 3.24, "Hf–F, forming": 2.05, "N–Hf, forming": 2.14}, "bader_charge_of_the_gas's_atoms_at_its_end_e": 0.26, "reaction_energy_eV": {"r²SCAN+rVV10": -3.01, "rev-vdW-DF2": -2.43, "optB88-vdW": -2.88, "HSE06-D3(BJ)": -3.12, "ωB97M-V": -3.11, "spread": "0.69 eV (23%)"}, "vibrations": "calculated", "log10_prefactor_per_second_at_250_C": 15.4, "notes_on_the_results": {"doubts": ["Another proposed path, which might be lower, came to nothing in DFT.", "Its saddle is very loose, or another motion's."]}}, "other_reactions": [{"equation": "F* + Hf(NMe₂)₄ → NMe₂* + HfF(NMe₂)₃", "doubts": ["Some of these results are doubtful; see the notes after them."], "notes_on_the_results": {"doubts": ["On its path the molecule comes near its periodic image, so the values include that contact."]}}]}}, "inhibitor_on_the_clean_surfaces": {"W(110)": {"whole_molecule": {"held_by": "2 bonds between its S and the face's W", "shortest_distances_Å": {"its S to the face's W": 2.42}, "bader_charge_of_the_bound_molecule_e": -0.22, "binding_energy_eV": {"r²SCAN+rVV10": -2.16, "rev-vdW-DF2": -1.87, "optB88-vdW": -1.83, "spread": "0.33 eV (15%)"}, "vibrations": "calculated", "desorption": {"log10_prefactor_per_second_at_250_C": 18.3, "log10_rate_constant_per_second": {"r²SCAN+rVV10": [-6.5, -1.8, 1.4], "rev-vdW-DF2": [-3.0, 1.1, 3.8], "optB88-vdW": [-2.5, 1.5, 4.2], "spread": [4.0, 3.3, 2.8]}}}, "fastest_reaction_by_r²SCAN+rVV10_at_250_C": {"equation": "BuSH → SBu* + H*, by S–H scission", "doubts": ["Some of these results are doubtful; see the notes after them."], "sort": "scission of its S–H bond", "bader_charge_of_the_gas's_atoms_at_its_end_e": -1.09, "reaction_energy_eV": {"r²SCAN+rVV10": -3.86, "rev-vdW-DF2": -3.41, "optB88-vdW": -3.32, "spread": "0.54 eV (14%)"}, "vibrations": "calculated", "notes_on_the_results": {"doubts": ["No barrier was found on the path to its product, so its rate is an upper limit."]}}, "other_reactions": [{"equation": "BuSH → C₄H₉* + S* + H*, in which further bonds part too", "doubts": ["Some of these results are doubtful; see the notes after them."], "r²SCAN+rVV10": {"reaction_energy_eV": -5.55}, "notes_on_the_results": {"doubts": ["Bonds other than its own changed too, and the energies include that.", "A path with a saddle 0.62 eV lower was passed over, for its poorer product or its other stages.", "Its reaction energy is that of a lower form of the product, to which no way was calculated."]}}]}, "fluorinated HfO₂": {"cell": "1.19 nm², 97 atoms before the gas, 1×1 k-points and 570 eV", "doubts": ["Some of these results are doubtful; see the notes after them."], "whole_molecule": {"held_by": "1 bond between its S and the face's Hf", "shortest_distances_Å": {"its S to the face's Hf": 2.79}, "bader_charge_of_the_bound_molecule_e": 0.13, "binding_energy_eV": {"r²SCAN+rVV10": -1.41, "rev-vdW-DF2": -1.18, "optB88-vdW": -1.4, "HSE06-D3(BJ)": -1.51, "ωB97M-V": -1.39, "spread": "0.33 eV (23%)"}, "vibrations": "calculated", "desorption": {"log10_prefactor_per_second_at_250_C": 18.0, "log10_rate_constant_per_second": {"r²SCAN+rVV10": [2.7, 5.7, 7.6], "rev-vdW-DF2": [5.4, 7.9, 9.5], "optB88-vdW": [2.9, 5.8, 7.7], "HSE06-D3(BJ)": [1.5, 4.7, 6.8], "ωB97M-V": [3.0, 5.9, 7.8], "spread": [3.9, 3.2, 2.7]}}}, "fastest_reaction_by_r²SCAN+rVV10_at_250_C": {"equation": "F* + BuSH → SBu* + HF", "sort": "condensation of its S–H with the face's F", "lengths_at_its_top_Å": {"H–S, parting": 2.56, "H–F, forming": 0.94, "S–Hf, forming": 2.88}, "desorption_barrier_of_the_by_product_eV": {"r²SCAN+rVV10": 1.19, "rev-vdW-DF2": 1.07, "optB88-vdW": 1.14, "HSE06-D3(BJ)": 1.03, "ωB97M-V": 1.09, "spread": "0.16 eV (13%)"}, "vibrations": "calculated", "log10_prefactor_per_second_at_250_C": 12.7, "notes_on_the_results": {"doubts": ["Bonds other than its own changed too, and the energies include that."]}}, "other_reactions": [{"equation": "BuSH → SBu* + H*, by S–H scission", "r²SCAN+rVV10": {"reaction_energy_eV": -0.6}, "notes_on_the_results": {"doubts": ["At 250 °C its product mostly falls back."]}}], "notes_on_the_results": {"doubts": ["The face has rearranged under the bound molecule, in that 1 of its Hf–F bonds parted. The binding includes that, and no barrier to it was searched for."]}}}, "inhibitor_layers": {"W(110)": {"form": "a layer of C₄H₉S from BuSH, held by S–W bonds (BuSH → C₄H₉S* + ½ H₂)", "molecules_in_the_cell": 9, "molecules_per_nm2": 6.1, "height_Å": 8.1, "bonds_to_the_face": {"S–W": {"for_each_molecule": 2.9, "mean_Å": 2.48}}, "share_of_the_face_hidden_from_above": 0.99, "widest_opening_from_above_Å": 0.4, "widest_opening_with_one_missing_Å": 3.0, "energy_of_adding_the_first_eV": {"r²SCAN+rVV10": -2.84, "rev-vdW-DF2": -2.58, "optB88-vdW": -2.56, "spread": "0.28 eV (10%)"}, "loss_by_heat": {"equation": "C₄H₉S* → C₄H₉* + S*", "doubts": ["Some of these results are doubtful; see the notes after them."], "vibrations": "calculated and estimated", "notes_on_the_results": {"doubts": ["By r²SCAN+rVV10 at 250 °C its product mostly falls back, so its rate of crossing is an upper limit on its decomposing by this path.", "In C₄H₉S* → C₄H₉* + S* nothing was followed to the gas. Its products were reached by no joined path, and may still lie far above their lowest places. So the molecule may decompose nearly as fast as it crosses that top.", "Its reaction energy is that of a lower form of the product, to which no way was calculated.", "The layer is crowded, in that its weakest molecule gains 0.6 eV less than a lone one in r²SCAN+rVV10. Any one molecule's loss can relieve that, so a fast loss may only thin the layer."]}}, "loss_by_H₂O": {"equation": "C₄H₉S* + H₂O → BuSH + OH*", "doubts": ["Some of these results are doubtful; see the notes after them."], "note": "In r²SCAN+rVV10 its top is crossed far faster than this, and the rate is set by the escape of what leaves.", "vibrations": "calculated", "notes_on_the_results": {"doubts": ["This is of H₂O's binding. The face has rearranged under the bound molecule, in that 1 of its W–S bonds parted. The binding includes that, and no barrier to it was searched for.", "The layer is crowded, in that its weakest molecule gains 0.6 eV less than a lone one in r²SCAN+rVV10. Any one molecule's loss can relieve that, so a fast loss may only thin the layer."]}}}, "fluorinated HfO₂": {"form": "a layer of C₄H₉S from BuSH, held by S–Hf bonds, in place of some of the face's F (BuSH + F* → C₄H₉S* + HF)", "doubts": ["Some of these results are doubtful; see the notes after them."], "molecules_in_the_cell": 5, "molecules_per_nm2": 4.2, "height_Å": 4.4, "bonds_to_the_face": {"S–Hf": {"for_each_molecule": 1.8, "mean_Å": 2.61}}, "share_of_the_face_hidden_from_above": 0.96, "widest_opening_from_above_Å": 1.1, "widest_opening_with_one_missing_Å": 3.6, "energy_of_adding_the_first_eV": {"r²SCAN+rVV10": 0.01, "rev-vdW-DF2": 0.11, "optB88-vdW": -0.01, "HSE06-D3(BJ)": -0.28, "ωB97M-V": 0.0, "spread": "0.39 eV"}, "loss_by_heat": {"equation": "C₄H₉S* → C₄H₈ + S* + H*", "doubts": ["Some of these results are doubtful; see the notes after them."], "vibrations": "calculated", "notes_on_the_results": {"doubts": ["The layer is crowded, in that its weakest molecule gains 0.7 eV less than a lone one in r²SCAN+rVV10. Any one molecule's loss can relieve that, so a fast loss may only thin the layer."]}}, "notes_on_the_results": {"doubts": ["By r²SCAN+rVV10 this form wouldn't be taken up in 100 s at 100 Pa and then stay for a second, between 100 and 300 °C, so the layer may not form.", "At 200 °C, with the inhibitor at 100 Pa and what it gives off at 0.1 Pa, this layer's free energy is about 2.4 eV a cell above that of the clean face, by r²SCAN+rVV10 and a lone molecule's thermal terms. So it would fill only with more of the inhibitor, or less of that gas.", "Its first molecule's energy is +0.01 eV in r²SCAN+rVV10, where the separate calculation of its reactions on the clean face gave +0.52, at another site or in another pose or cell."]}}}, "precursor_on_a_full_layer": {"W(110)": {"note": "These take the layer as given, though r²SCAN+rVV10 doesn't show it to stay at 150 or 250 or 350 °C.", "cell": "1.48 nm², with 210 atoms in the slab and its layer, 2×2 k-points and a cutoff of 510 eV", "whole_molecule": {"held_by": "no bond or hydrogen bond, going by distances", "shortest_distances_Å": {"its H to an inhibitor's H": 2.23}, "height_of_its_Hf_above_the_undisturbed_layer's_highest_heavy_atom_Å": 4.3, "bader_charge_of_the_bound_molecule_e": 0.01, "binding_energy_eV": {"r²SCAN+rVV10": -0.49, "rev-vdW-DF2": -0.42, "optB88-vdW": -0.67, "spread": "0.25 eV (51%)"}, "vibrations": "estimated", "desorption": {"log10_rate_constant_per_second": {"r²SCAN+rVV10": ["at once", "at once", "at once"], "rev-vdW-DF2": ["at once", "at once", "at once"], "optB88-vdW": [12.4, "at once", "at once"]}}}}, "fluorinated HfO₂": {"note": "These take the layer as given, though r²SCAN+rVV10 doesn't show it to stay at 150 or 250 or 350 °C.", "cell": "1.19 nm², with 162 atoms in the slab and its layer, 1×1 k-points and a cutoff of 570 eV", "whole_molecule": {"held_by": "no bond or hydrogen bond, going by distances", "shortest_distances_Å": {"its H to an inhibitor's H": 2.17}, "height_of_its_Hf_above_the_undisturbed_layer's_highest_heavy_atom_Å": 1.1, "bader_charge_of_the_bound_molecule_e": 0.02, "binding_energy_eV": {"r²SCAN+rVV10": -0.91, "rev-vdW-DF2": -0.78, "optB88-vdW": -1.18, "HSE06-D3(BJ)": -0.92, "ωB97M-V": -1.07, "spread": "0.40 eV (44%)"}, "vibrations": "estimated", "desorption": {"log10_prefactor_per_second_at_250_C": 19.1, "log10_rate_constant_per_second": {"r²SCAN+rVV10": [9.6, 11.4, 12.7], "rev-vdW-DF2": [11.1, 12.7, "at once"], "optB88-vdW": [6.3, 8.8, 10.4], "HSE06-D3(BJ)": [9.5, 11.4, 12.6], "ωB97M-V": [7.7, 9.9, 11.4], "spread": [4.8, 3.9, null]}}}, "fastest_reaction_by_r²SCAN+rVV10_at_250_C": {"doubts": ["Some of these results are doubtful; see the notes after them."], "sort": "an attack at the S that anchors the inhibitor, with a ligand going to the face's Hf", "vibrations": "estimated", "notes_on_the_results": {"doubts": ["Its energy rises all the way to its products, with no transition state.", "The surface without what leaves was built afresh from the undisturbed layer, which gave a lower form than the search's own. No path to that form was searched.", "Other bonds changed too, or an inhibitor was pushed up, and the energies include that."]}}}}, "precursor_on_a_layer_with_one_molecule_missing": {"W(110)": {"note": "These take the layer as given, though r²SCAN+rVV10 doesn't show it to stay at 150 or 250 or 350 °C.", "cell": "1.48 nm², with 196 atoms in the slab and its layer, 2×2 k-points and a cutoff of 510 eV", "whole_molecule": {"held_by": "no bond or hydrogen bond, going by distances", "shortest_distances_Å": {"its N to an inhibitor's H": 2.6}, "height_of_its_Hf_above_the_undisturbed_layer's_highest_heavy_atom_Å": 3.1, "bader_charge_of_the_bound_molecule_e": 0.01, "binding_energy_eV": {"r²SCAN+rVV10": -0.66, "rev-vdW-DF2": -0.57, "optB88-vdW": -0.87, "spread": "0.30 eV (45%)"}, "vibrations": "estimated", "desorption": {"log10_rate_constant_per_second": {"r²SCAN+rVV10": [12.6, "at once", "at once"], "rev-vdW-DF2": ["at once", "at once", "at once"], "optB88-vdW": [10.1, 11.8, 13.0]}}}, "fastest_reaction_by_r²SCAN+rVV10_at_250_C": {"equation": "Hf(NMe₂)₄ → C₈H₂₃HfN₄* + H*, by C–H scission", "doubts": ["Its way in between the inhibitors wasn't followed all the way from the gas, and may have a higher point.", "Some of these results are doubtful; see the notes after them."], "sort": "scission of one of its C–H bonds", "lengths_at_its_top_Å": {"C–H, parting": 1.94}, "vibrations": "estimated", "log10_prefactor_per_second_at_250_C": 8.5, "notes_on_the_results": {"doubts": ["Its saddle wasn't followed down to the reactants and the products.", "Its product has a HfC₈H₂₃N₄ with no bond to the face or the layer. Whether that would stay wasn't calculated.", "The search met a form of the layer that lies 0.20 eV below the one that it was given, and its energies count from that."]}}, "notes_on_the_results": {"doubts": ["The search met a form of the layer that lies 0.20 eV below the one that it was given, and its energies count from that."]}}}, "comparison": {"about": "These are calculated steps on ideal slabs, and no forecast of whether or where a film grows, even where the methods agree. A rule that we built on such steps called 22 of 50 published cases of selective deposition rightly (44%), where always saying “no selectivity” gets 25. What follows comes from the same states as the rates above. The precursor's uptake is how often an empty site gains it for at least a second. Where the bound molecule stays that long, every collision is assumed to count, less any that a calculated saddle before that state turns back. Otherwise it's the collisions times the chance of its likeliest reaction that leaves its central atom there. It has a range where a product can fall back or carry that atom off, or where the whole molecule, if it ignored its neighbours, would fill most sites but leaves within a second, as the further step that uses that state up takes a second or no time. Where r²SCAN+rVV10 has a by-product leave within that second, its calculated exit is the further step, and gives no range. By our own criterion the inhibitor stays where a lone molecule takes the layer's form within 100 s at 100 Pa, and then can't return to the gas within a second. A form that loses an H to a metal, or an acidic one to a bare metallic nitride's N or a metal's adsorbed O (whose hop to the metal is assumed), stays instead unless it's over 0.2 eV uphill in free energy, with that H adsorbed or gone as H₂ at 0.1 Pa, and always where we lack the H's energy. The layer is then taken to be complete, unless heat removes one of its molecules, or takes one over the top of a scission on a metal (other than a β hydrogen's), within a second, which may only thin it, and the precursor then has no rate. Nor has it where a form that wouldn't last crosses such a top, or loses one of two fragments other than H, sooner than it returns to the gas. Otherwise, where no form stays the surface is taken to be clean, though a few molecules may still break there, and where only another form does, whose layer wasn't calculated, the precursor has no rate. A layer is full by our own cut-off on what a further molecule gains, and a missing molecule's site is as it was before the inhibitor came. Further bonds, cross-links and reactions of a molecule's leftover ligands are left out, and only a few sorts of loss were searched. A form that has given off a by-product is assumed not to return, though on a hydroxylated oxide it might, by taking a neighbouring OH's proton.", "the_inhibitor's_fate": {"W(110)": {"r²SCAN+rVV10": ["thins or decomposes", "thins or decomposes", "thins or decomposes"], "rev-vdW-DF2": ["thins or decomposes", "thins or decomposes", "thins or decomposes"], "optB88-vdW": ["thins or decomposes", "thins or decomposes", "thins or decomposes"]}, "fluorinated HfO₂": {"r²SCAN+rVV10": ["doesn't stay by the paths that were found", "has no known fate (its layer's energies and a lone molecule's disagree)", "has no known fate (its layer's energies and a lone molecule's disagree)"], "rev-vdW-DF2": ["doesn't stay by the paths that were found", "doesn't stay by the paths that were found", "doesn't stay by the paths that were found"], "optB88-vdW": ["doesn't stay by the paths that were found", "doesn't stay by the paths that were found", "doesn't stay by the paths that were found"], "HSE06-D3(BJ)": ["doesn't stay by the paths that were found", "stays but may not fill its layer", "stays but may not fill its layer"], "ωB97M-V": ["doesn't stay by the paths that were found", "has no known fate (its layer's energies and a lone molecule's disagree)", "stays only if its by-product can't return"]}}, "log10_of_the_precursor's_uptake_on_W(110)_over_that_on_fluorinated HfO₂": {"without the inhibitor": {"r²SCAN+rVV10": [0.0, 0.0, 0.0], "rev-vdW-DF2": [0.0, 0.2, "0.0 to 3.3"], "optB88-vdW": [0.0, 0.0, 0.1], "spread": [0.0, 0.2, 3.3]}}, "at_250_C": {"without the inhibitor": "By r²SCAN+rVV10, on W(110) the precursor binds by 4.0 eV and stays, and is assumed to be taken up at every collision, which is an upper limit, as any barrier on its way in is left out. On fluorinated HfO₂ the precursor binds by 2.9 eV and stays, and is assumed to be taken up at every collision, which is an upper limit, as any barrier on its way in is left out. On fluorinated HfO₂ the precursor also reacts and leaves again (F* + Hf(NMe₂)₄ → NMe₂* + HfF(NMe₂)₃), at about 10^-2 s⁻¹, which doesn't deposit its central atom but changes the face. Its calculated uptake is within tenfold on the two by all 3 methods. It's over 1 s⁻¹ on both by all 3 methods."}}, "run_times": {"about": "Measured hours of all the calculations that this pair draws on, most of which other records share. A card is a GPU.", "programs": ["dft", "dft", "PET-MAD-S 1.6.0", "dft-python", "simple-dftd3 1.7"], "r²SCAN+rVV10": {"core_hours": 2124.03}, "rev-vdW-DF2": {"core_hours": 261.83}, "optB88-vdW": {"core_hours": 278.69}, "HSE06-D3(BJ)": {"core_hours": 237.78, "card_hours": 0.01}, "ωB97M-V": {"core_hours": 811.13, "card_hours": 0.02}, "searches, and other runs": {"core_hours": 842.3, "card_hours": 0.36}}}